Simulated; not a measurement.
{"formula": "LiSbO2", "space_group": "P2_1/c", "property": "band gap under pressure", "method": {"name": "r²SCAN+rVV10, from cells of slightly less and more volume with the shape and atoms relaxed, at 0 K", "program": "dft", "known_error": "In our tests of r²SCAN on nine mostly stiff crystals without moments, the gap's dE/d ln V was on average 1.0 eV from the measured one and its dE/dP 7 meV per GPa, though a soft crystal's error per GPa can be many times that."}, "notes": ["Its molecules, chains or layers are only weakly bound to one another, so the modulus, and any slope per GPa, is rough.", "The slopes leave out spin–orbit coupling, which can change them.", "The remaining notes are on the crystal's structure and ground state.", "The gap in r²SCAN+rVV10 is typically 20 to 30% too narrow, by our tests."], "caution": "Some of these results are doubtful; see the notes after them.", "values": {"gap_slope_with_pressure_meV_per_GPa": -100, "gap_slope_with_log_volume_eV": 2.41, "least_direct_gap_slope_with_log_volume_eV": null, "hydrostatic_bulk_modulus_GPa": 24.0}, "structure": {"cell": {"a": 4.866, "b": 17.654, "c": 5.507, "beta": 90.03}, "sites": [["Li", "4e", 0.2293, 0.2131, 0.4325], ["Li", "4e", 0.2705, 0.7132, 0.4057], ["Sb", "4e", 0.2482, 0.5981, 0.9536], ["Sb", "4e", 0.252, 0.0983, -0.0199], ["O", "4e", 0.1423, 0.6181, 0.607], ["O", "4e", 0.1677, 0.6963, 0.0708], ["O", "4e", 0.3324, 0.1964, 0.0976], ["O", "4e", 0.3576, 0.118, 0.6336]], "relaxed_in": "r²SCAN+rVV10", "starting_structure": "a calculated one from the Materials Project"}, "ground_state": {"method": "r²SCAN+rVV10", "program": "dft", "energy_above_hull_meV_per_atom": 7, "band_gap_eV": 3.46, "band_gap_with_spin_orbit_eV": 3.46, "magnetic_order": "none"}, "notes_on_the_results": {"notes": ["With 2% less and more volume (steps of 0.02 in ln V), and the shape and atoms relaxed, the pressure changes by +0.52 and −0.44 GPa, which is a bulk modulus of 24.0 GPa. Each 1% of volume changes a by 0.25%, b by 0.47% and c by 0.28%, and the angles too.", "The r²SCAN+rVV10 gap changes by −52 meV when squeezed and by +44 meV when stretched, so dE/d ln V is 2.41 eV and dE/dP is −100.2 meV per GPa.", "The least direct gap changes by −104 meV when squeezed and by +77 meV when stretched. Those make no single slope. The squeezed side alone gives a dE/d ln V of 5.18 eV and the stretched side 3.87, and neither counts as a result.", "Its elastic constants didn't settle whether the structure is mechanically stable, and these results are for it with its symmetry kept.", "The remaining notes are on the crystal's structure and ground state.", "Learned potentials relaxed some other structures of this formula and put them higher, and DFT didn't calculate them, so one may still be lower."]}, "run_times": {"this_property": ["r²SCAN+rVV10 relaxation in a fixed cell, 9 runs (32 atoms, 100 k-points): from 16 s (2 steps) to 60 s (5 steps) on 16 vCPUs, summing to 6.4 min.", "r²SCAN+rVV10 single point with band energies, 3 runs (32 atoms): from 9 s (18 k-points, bands at 44 k-points) to 15 s (18 k-points, bands at 45 k-points) on 16 vCPUs (AMD EPYC), summing to 34 s.", "Together these used 1.9 vCPU-hours."]}}